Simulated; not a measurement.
{"material": "P-3m1 Sb₂Te(0001) on P6/mmm ScB₂(0001)", "family": "joints between two conductors", "design": {"substrate": "ScB2", "film": "Sb2Te", "fit": 1}, "method": "One abrupt interface between two stoichiometric slabs in vacuum, at 0 K, with the film strained to the substrate. Indices are on the axes of each space group's standard setting. Each crystal was relaxed beforehand in r²SCAN+rVV10 in VASP. The learned potential PET-MAD ranked its faces and endings, and with D3 chose the arrangement, and but for magnetic metals and some other magnets set the film's thinning and inner displacements and each slab's far face, which DFT holds as they are. r²SCAN+rVV10 in our DFT code (PAW, 480 eV, dipole correction) relaxed up to 6 Å on each side of the interface, and the same atoms of each slab alone, for up to three pairs of endings. The values are those of the pair with the highest work of separation less the cost of its two cuts, which is the potential's less what the bare slabs gain in DFT.", "check_against_measurements": {"summary": "The works were compared with published values for 30 pairs. The 6 pairs of solid elements, whose values rest on estimated surface energies, were 0.27 J/m² off (root mean square), but the 24 of a metal on a carbide, nitride or boride, mostly measured as liquid drops and then raised by 28% (the median by which the solid metals' calculated surface energies exceed their liquids' measured surface tensions), were 1.3 J/m² too high on average, and their differences hardly beat predicting none (1.15 against 1.26 J/m²). The work functions of 41 faces, nearly all of elements, were 0.31 eV off, and 0.11 eV too low on average. Works between other compounds, and the distance, are unchecked. About a fifth of the library was added after this comparison: most of its magnets, ordered alloys and semimetals, every crystal of over 24 atoms, and those with Pr, Nd or a noble gas.", "properties": {"work of separation": {"bar": "missed, with an error in a change of 1.18 J/m², against a bar of 0.45 and 1.44 for predicting no change", "least_change_taken_as_resolved": "1.45 J/m²"}, "contact potential": {"bar": "missed, with an error in a change of 0.41 eV, against a bar of 0.30 and 0.82 for predicting no change", "least_change_taken_as_resolved": "0.45 eV"}}}, "warnings": ["Nothing tests how far the two crystals would react in time, or whether this interface could be grown. Other faces, endings or oxygen contents can give very different values."], "caution": "Some of these results are doubtful; see the notes after them.", "substrate": {"formula": "ScB2", "space_group": "P6/mmm", "lattice_lengths_A": [3.143, 3.143, 3.53], "face": "(0001)", "cells_in_the_ending": 1, "outer_planes_before_relaxing": "Sc, B₂ at 1.8 Å", "on_the_relaxed_bare_face": "each element's outermost atom lies at a depth of 0.0 Å for Sc and 1.7 Å for B", "bare_work_function_eV": 4.04}, "film": {"formula": "Sb2Te", "space_group": "P-3m1", "lattice_lengths_A": [4.316, 4.316, 17.768], "face": "(0001)", "cells_in_the_ending": 1, "outer_planes_before_relaxing": "Sb, Sb at 1.5 Å", "on_the_relaxed_bare_face": "each element's outermost atom lies at a depth of 0.0 Å for Sb and 8.0 Å for Te", "note": "The lattice lengths are the unstrained crystal's, and the bare levels the strained film's.", "bare_work_function_eV": 4.26}, "fit": "7 cells of Sb₂Te(0001) on 13 of ScB₂(0001), with [1-540] along [7-5-20], in 111.2 Å² and 219 atoms; the film is strained by −0.7% and −0.7% in the plane and +1.4% along its normal", "values": {"work_of_separation_J_per_m2": 1.72, "shortest_distance_across_A": 2.77, "contact_potential_eV": 0.22}, "standard_errors": {"contact_potential_eV": 0.07}, "definitions": {"work_of_separation_J_per_m2": "The energy to part the interface into two relaxed slabs, with the film still strained.", "shortest_distance_across_A": "The shortest distance between an atom of the substrate and one of the film.", "contact_potential_eV": "The film's work function less the substrate's, on the bare faces that join.", "standard_errors": "Rough allowances for tied endings, a field in a slab, charge in r²SCAN's bands or a semimetal's gap on the k-mesh. They aren't statistical, and leave out the method's own error."}, "search": ["the learned potential PET-MAD, with D3's dispersion, relaxed 32 placings of 4 pairs of endings, and has a work of separation of 2.14 J/m² for this one", "ScB₂ ends, before relaxing and in one cell of its face, in Sc, B₂ at 1.8 Å", "Sb₂Te ends, before relaxing and in one cell of its face, in Sb, Sb at 1.5 Å"], "other_endings": ["in the same DFT with Sb₂Te ending in Te, Sb at 1.7 Å, which ranks 0.14 J/m² behind: contact potential +0.26 eV and work of separation 1.58 J/m², with a bare work function of 4.29 eV for Sb₂Te and Te–Sc nearest across (its joined cell's furthest atom, of Te, moved 0.42 Å)", "in the same DFT with ScB₂ ending in B₂, Sc at 1.8 Å, which ranks 0.20 J/m² behind: contact potential −1.43 eV and work of separation 1.50 J/m², with a bare work function of 5.69 eV for ScB₂ and Sb–B nearest across (its joined cell's furthest atom, of Sb, moved 0.40 Å)"], "bonding": "shortest distance across 2.77 Å (Sb–Sc, the film's atom first); contacts within 1.17 times their covalent radii and 0.7 Å of both atoms' shortest: Sb–Sc 21.6 per nm² at 2.77–3.51 Å", "structure": {"cell_A": [[-3.143, 10.889, 0.0], [-7.858, -8.167, 0.0], [0.0, 0.0, 43.2]], "symbols": "B B Sc B B Sc B B Sc B B Sc B B Sc B B Sc B B Sc B B Sc B B Sc B B Sc B B Sc B B Sc B B Sc B B Sc B B Sc B B Sc B B Sc B B Sc B B Sc B B Sc B B Sc B B Sc B B Sc B B Sc B B Sc B B Sc B B Sc B B Sc B B Sc B B Sc B B Sc B B Sc B B Sc B B Sc B B Sc B B Sc B B Sc B B Sc B B Sc B B Sc B B Sc B B Sc B B Sc B B Sc B B Sc B B Sc B B Sc B B Sc B B Sc B B Sc B B Sc B B Sc Te Sb Te Sb Te Sb Sb Sb Sb Te Sb Te Sb Te Sb Sb Sb Sb Te Sb Te Sb Te Sb Sb Sb Sb Te Sb Te Sb Te Sb Sb Sb Sb Te Sb Te Sb Te Sb Sb Sb Sb Te Sb Te Sb Te Sb Sb Sb Sb Te Sb Te Sb Te Sb Sb Sb Sb", "substrate_atoms": 156, "positions_from_the_learned_potential_A": [[-6.29, -3.63, 6.67], [-4.72, -4.54, 6.67], [-6.29, -5.45, 8.29], [-6.29, -3.63, 10.1], [-4.71, -4.54, 10.1], [-6.29, -5.44, 11.85], [-6.29, -3.63, 13.62], [-4.71, -4.54, 13.62], [-6.3, -5.44, 15.38], [-6.28, -3.63, 17.17], [-4.73, -4.54, 17.14], [-6.26, -5.44, 18.92], [-7.86, -0.91, 6.67], [-6.29, -1.82, 6.67], [-7.86, -2.73, 8.29], [-7.86, -0.91, 10.1], [-6.29, -1.82, 10.1], [-7.86, -2.72, 11.85], [-7.86, -0.91, 13.62], [-6.29, -1.81, 13.62], [-7.85, -2.72, 15.38], [-7.85, -0.91, 17.17], [-6.28, -1.81, 17.17], [-7.86, -2.72, 18.86], [-9.43, 1.81, 6.67], [-7.86, 0.9, 6.67], [-9.43, -0.0, 8.29], [-9.43, 1.81, 10.1], [-7.86, 0.9, 10.1], [-9.43, 0.0, 11.85], [-9.43, 1.81, 13.62], [-7.86, 0.91, 13.62], [-9.42, 0.01, 15.37], [-9.43, 1.81, 17.17], [-7.86, 0.9, 17.17], [-9.45, -0.03, 18.83], [-4.72, -0.91, 6.67], [-3.15, -1.82, 6.67], [-4.72, -2.73, 8.29], [-4.71, -0.91, 10.1], [-3.14, -1.82, 10.1], [-4.71, -2.72, 11.85], [-4.71, -0.91, 13.62], [-3.14, -1.81, 13.62], [-4.72, -2.71, 15.37], [-4.72, -0.9, 17.17], [-3.14, -1.8, 17.13], [-4.67, -2.73, 18.82], [-6.29, 1.81, 6.67], [-4.72, 0.9, 6.67], [-6.29, -0.0, 8.29], [-6.29, 1.81, 10.1], [-4.71, 0.9, 10.1], [-6.29, 0.0, 11.85], [-6.29, 1.81, 13.62], [-4.71, 0.91, 13.62], [-6.29, 0.0, 15.38], [-6.29, 1.81, 17.17], [-4.72, 0.91, 17.17], [-6.28, 0.01, 18.91], [-7.86, 4.53, 6.67], [-6.29, 3.62, 6.67], [-7.86, 2.72, 8.29], [-7.86, 4.53, 10.1], [-6.29, 3.63, 10.1], [-7.86, 2.72, 11.85], [-7.86, 4.54, 13.62], [-6.29, 3.63, 13.62], [-7.87, 2.72, 15.38], [-7.87, 4.54, 17.14], [-6.3, 3.62, 17.13], [-7.86, 2.73, 18.86], [-3.14, 1.81, 6.67], [-1.57, 0.9, 6.67], [-3.14, -0.0, 8.29], [-3.14, 1.81, 10.1], [-1.57, 0.9, 10.1], [-3.14, 0.0, 11.85], [-3.14, 1.81, 13.62], [-1.57, 0.91, 13.62], [-3.14, 0.01, 15.38], [-3.14, 1.82, 17.17], [-1.56, 0.92, 17.19], [-3.14, 0.01, 18.86], [-4.72, 4.53, 6.67], [-3.15, 3.62, 6.67], [-4.72, 2.72, 8.29], [-4.71, 4.53, 10.1], [-3.14, 3.63, 10.1], [-4.71, 2.72, 11.85], [-4.71, 4.54, 13.62], [-3.14, 3.63, 13.62], [-4.72, 2.72, 15.37], [-4.72, 4.53, 17.09], [-3.13, 3.62, 17.14], [-4.73, 2.77, 18.82], [-6.29, 7.26, 6.67], [-4.72, 6.35, 6.67], [-6.29, 5.44, 8.29], [-6.29, 7.26, 10.1], [-4.71, 6.35, 10.1], [-6.29, 5.44, 11.85], [-6.29, 7.26, 13.62], [-4.71, 6.35, 13.62], [-6.3, 5.44, 15.35], [-6.29, 7.27, 17.09], [-4.71, 6.35, 17.05], [-6.24, 5.48, 18.74], [-7.86, -6.36, 6.67], [-9.43, 3.62, 6.67], [-3.14, 10.89, 8.29], [-7.86, -6.35, 10.1], [-9.43, 3.63, 10.1], [0.0, 0.0, 11.85], [-7.86, -6.35, 13.62], [-9.43, 3.63, 13.62], [-7.86, -8.15, 15.38], [-7.86, -6.35, 17.19], [-9.44, 3.63, 17.19], [-3.16, 10.87, 18.92], [-1.57, 4.53, 6.67], [-7.86, -4.54, 6.67], [-1.57, 2.72, 8.29], [-1.57, 4.53, 10.1], [-7.86, -4.54, 10.1], [-1.57, 2.72, 11.85], [-1.57, 4.54, 13.62], [-7.86, -4.54, 13.62], [-1.57, 2.72, 15.38], [-1.56, 4.53, 17.14], [-7.86, -4.54, 17.19], [-1.58, 2.75, 18.92], [-3.14, 7.26, 6.67], [-9.43, -1.82, 6.67], [-3.14, 5.44, 8.29], [-3.14, 7.26, 10.1], [-9.43, -1.82, 10.1], [-3.14, 5.44, 11.85], [-3.14, 7.26, 13.62], [-9.43, -1.81, 13.62], [-3.13, 5.44, 15.35], [-3.13, 7.26, 17.09], [-9.42, -1.82, 17.13], [-3.19, 5.48, 18.74], [-1.57, -0.91, 6.67], [-3.15, 9.07, 6.67], [-4.72, 8.16, 8.29], [-1.57, -0.91, 10.1], [-3.14, 9.07, 10.1], [-4.71, 8.17, 11.85], [-1.57, -0.91, 13.62], [-3.14, 9.07, 13.62], [-4.71, 8.18, 15.35], [-1.57, -0.89, 17.14], [-3.14, 9.09, 17.14], [-4.71, 8.11, 18.74], [-2.68, 7.78, 36.53], [-4.7, 6.36, 34.84], [-4.93, 8.82, 32.86], [-2.68, 7.78, 30.92], [-4.7, 6.36, 29.22], [-4.93, 8.82, 26.61], [-2.67, 7.79, 25.05], [-4.72, 6.34, 21.26], [-1.8, -1.45, 21.17], [-4.48, 3.9, 36.53], [-6.49, 2.47, 34.84], [-6.72, 4.93, 32.86], [-4.48, 3.89, 30.92], [-6.5, 2.47, 29.22], [-6.72, 4.93, 26.61], [-4.49, 3.89, 25.05], [-6.54, 2.44, 22.99], [-7.25, 4.6, 21.17], [-8.07, -3.88, 36.53], [-2.23, 2.86, 34.84], [-2.46, 5.32, 32.86], [-8.07, -3.88, 30.92], [-2.23, 2.86, 29.22], [-2.46, 5.32, 26.61], [-8.1, -3.88, 25.04], [-2.23, 2.81, 22.99], [-1.92, 5.04, 21.17], [-6.27, 0.01, 36.53], [-8.29, -1.42, 34.84], [-8.52, 1.04, 32.86], [-6.27, 0.0, 30.92], [-8.29, -1.42, 29.22], [-8.52, 1.04, 26.61], [-6.28, 0.0, 25.06], [-8.24, -1.45, 22.98], [-8.49, 1.02, 21.34], [-2.01, 0.4, 36.53], [-4.02, -1.03, 34.84], [-4.25, 1.43, 32.86], [-2.01, 0.39, 30.92], [-4.03, -1.03, 29.22], [-4.25, 1.43, 26.61], [-2.0, 0.38, 25.04], [-4.02, -0.97, 22.98], [-4.29, 1.42, 21.34], [-8.74, 3.51, 36.53], [-10.76, 2.08, 34.84], [-7.84, -6.34, 32.86], [-8.74, 3.5, 30.92], [-10.76, 2.08, 29.22], [-7.85, -6.35, 26.61], [-8.73, 3.53, 25.05], [-10.72, 2.11, 23.0], [-7.85, -6.35, 21.41], [-3.8, -3.49, 36.53], [-5.82, -4.92, 34.84], [-6.05, -2.46, 32.86], [-3.8, -3.5, 30.92], [-5.82, -4.92, 29.22], [-6.05, -2.46, 26.61], [-3.81, -3.48, 25.05], [-5.86, -4.91, 23.0], [-6.04, -2.43, 21.34]], "relaxed_positions_A": [[-6.29, -3.63, 6.67], [-4.72, -4.54, 6.67], [-6.29, -5.45, 8.29], [-6.29, -3.63, 10.1], [-4.71, -4.54, 10.1], [-6.29, -5.44, 11.85], [-6.29, -3.63, 13.62], [-4.71, -4.54, 13.62], [-6.29, -5.45, 15.38], [-6.28, -3.63, 17.17], [-4.73, -4.54, 17.15], [-6.26, -5.44, 18.91], [-7.86, -0.91, 6.67], [-6.29, -1.82, 6.67], [-7.86, -2.73, 8.29], [-7.86, -0.91, 10.1], [-6.29, -1.82, 10.1], [-7.86, -2.72, 11.85], [-7.86, -0.91, 13.62], [-6.29, -1.81, 13.62], [-7.85, -2.73, 15.38], [-7.85, -0.91, 17.17], [-6.28, -1.81, 17.17], [-7.85, -2.72, 18.84], [-9.43, 1.81, 6.67], [-7.86, 0.9, 6.67], [-9.43, -0.0, 8.29], [-9.43, 1.81, 10.1], [-7.86, 0.9, 10.1], [-9.43, 0.0, 11.85], [-9.43, 1.81, 13.62], [-7.86, 0.91, 13.62], [-9.42, 0.0, 15.37], [-9.43, 1.81, 17.17], [-7.86, 0.9, 17.17], [-9.46, -0.04, 18.82], [-4.72, -0.91, 6.67], [-3.15, -1.82, 6.67], [-4.72, -2.73, 8.29], [-4.71, -0.91, 10.1], [-3.14, -1.82, 10.1], [-4.71, -2.72, 11.85], [-4.71, -0.91, 13.62], [-3.14, -1.81, 13.62], [-4.72, -2.72, 15.37], [-4.72, -0.9, 17.17], [-3.14, -1.8, 17.13], [-4.67, -2.73, 18.82], [-6.29, 1.81, 6.67], [-4.72, 0.9, 6.67], [-6.29, -0.0, 8.29], [-6.29, 1.81, 10.1], [-4.71, 0.9, 10.1], [-6.29, 0.0, 11.85], [-6.29, 1.81, 13.62], [-4.71, 0.91, 13.62], [-6.29, -0.0, 15.38], [-6.29, 1.81, 17.17], [-4.72, 0.91, 17.17], [-6.28, 0.0, 18.9], [-7.86, 4.53, 6.67], [-6.29, 3.62, 6.67], [-7.86, 2.72, 8.29], [-7.86, 4.53, 10.1], [-6.29, 3.63, 10.1], [-7.86, 2.72, 11.85], [-7.86, 4.54, 13.62], [-6.29, 3.63, 13.62], [-7.87, 2.72, 15.38], [-7.87, 4.53, 17.14], [-6.3, 3.62, 17.14], [-7.87, 2.72, 18.84], [-3.14, 1.81, 6.67], [-1.57, 0.9, 6.67], [-3.14, -0.0, 8.29], [-3.14, 1.81, 10.1], [-1.57, 0.9, 10.1], [-3.14, 0.0, 11.85], [-3.14, 1.81, 13.62], [-1.57, 0.91, 13.62], [-3.14, 0.01, 15.37], [-3.14, 1.82, 17.17], [-1.56, 0.91, 17.19], [-3.14, 0.01, 18.84], [-4.72, 4.53, 6.67], [-3.15, 3.62, 6.67], [-4.72, 2.72, 8.29], [-4.71, 4.53, 10.1], [-3.14, 3.63, 10.1], [-4.71, 2.72, 11.85], [-4.71, 4.54, 13.62], [-3.14, 3.63, 13.62], [-4.72, 2.71, 15.37], [-4.72, 4.53, 17.1], [-3.14, 3.62, 17.14], [-4.73, 2.77, 18.81], [-6.29, 7.26, 6.67], [-4.72, 6.35, 6.67], [-6.29, 5.44, 8.29], [-6.29, 7.26, 10.1], [-4.71, 6.35, 10.1], [-6.29, 5.44, 11.85], [-6.29, 7.26, 13.62], [-4.71, 6.35, 13.62], [-6.3, 5.44, 15.34], [-6.29, 7.27, 17.1], [-4.71, 6.35, 17.05], [-6.25, 5.47, 18.71], [-7.86, -6.36, 6.67], [-9.43, 3.62, 6.67], [-3.14, 10.89, 8.29], [-7.86, -6.35, 10.1], [-9.43, 3.63, 10.1], [0.0, 0.0, 11.85], [-7.86, -6.35, 13.62], [-9.43, 3.63, 13.62], [-7.86, -8.16, 15.38], [-7.86, -6.35, 17.19], [-9.44, 3.63, 17.19], [-3.15, 10.87, 18.9], [-1.57, 4.53, 6.67], [-7.86, -4.54, 6.67], [-1.57, 2.72, 8.29], [-1.57, 4.53, 10.1], [-7.86, -4.54, 10.1], [-1.57, 2.72, 11.85], [-1.57, 4.54, 13.62], [-7.86, -4.54, 13.62], [-1.56, 2.72, 15.38], [-1.56, 4.53, 17.14], [-7.86, -4.54, 17.19], [-1.58, 2.74, 18.9], [-3.14, 7.26, 6.67], [-9.43, -1.82, 6.67], [-3.14, 5.44, 8.29], [-3.14, 7.26, 10.1], [-9.43, -1.82, 10.1], [-3.14, 5.44, 11.85], [-3.14, 7.26, 13.62], [-9.43, -1.81, 13.62], [-3.13, 5.44, 15.34], [-3.13, 7.26, 17.11], [-9.42, -1.82, 17.13], [-3.18, 5.46, 18.71], [-1.57, -0.91, 6.67], [-3.15, 9.07, 6.67], [-4.72, 8.16, 8.29], [-1.57, -0.91, 10.1], [-3.14, 9.07, 10.1], [-4.71, 8.17, 11.85], [-1.57, -0.91, 13.62], [-3.14, 9.07, 13.62], [-4.71, 8.18, 15.34], [-1.57, -0.89, 17.14], [-3.14, 9.08, 17.14], [-4.72, 8.12, 18.71], [-2.69, 7.78, 36.66], [-4.7, 6.36, 34.97], [-4.93, 8.82, 32.99], [-2.68, 7.78, 31.06], [-4.71, 6.35, 29.35], [-4.93, 8.81, 26.74], [-2.68, 7.78, 25.2], [-4.7, 6.35, 21.18], [-1.8, -1.47, 21.15], [-4.48, 3.89, 36.66], [-6.5, 2.47, 34.97], [-6.73, 4.93, 32.99], [-4.48, 3.89, 31.06], [-6.5, 2.46, 29.35], [-6.73, 4.93, 26.74], [-4.49, 3.87, 25.2], [-6.57, 2.46, 22.97], [-7.26, 4.65, 21.16], [-8.07, -3.89, 36.66], [-2.23, 2.86, 34.97], [-2.46, 5.32, 32.99], [-8.07, -3.89, 31.06], [-2.24, 2.85, 29.35], [-2.46, 5.31, 26.74], [-8.1, -3.9, 25.15], [-2.23, 2.83, 23.06], [-1.95, 5.0, 21.15], [-6.28, 0.0, 36.66], [-8.29, -1.42, 34.97], [-8.52, 1.04, 32.99], [-6.28, -0.0, 31.06], [-8.3, -1.43, 29.35], [-8.52, 1.04, 26.74], [-6.29, -0.0, 25.16], [-8.25, -1.48, 22.96], [-8.54, 1.05, 21.37], [-2.01, 0.39, 36.66], [-4.03, -1.03, 34.97], [-4.26, 1.43, 32.99], [-2.01, 0.39, 31.06], [-4.03, -1.04, 29.35], [-4.26, 1.43, 26.74], [-2.0, 0.37, 25.14], [-4.01, -0.94, 22.98], [-4.26, 1.44, 21.34], [-8.75, 3.5, 36.66], [-10.76, 2.08, 34.97], [-7.85, -6.35, 32.99], [-8.75, 3.5, 31.06], [-10.77, 2.07, 29.35], [-7.85, -6.35, 26.74], [-8.75, 3.52, 25.13], [-10.77, 2.1, 23.08], [-7.87, -6.36, 21.47], [-3.81, -3.5, 36.66], [-5.82, -4.92, 34.97], [-6.05, -2.46, 32.99], [-3.81, -3.5, 31.06], [-5.83, -4.93, 29.35], [-6.05, -2.46, 26.74], [-3.82, -3.49, 25.2], [-5.89, -4.93, 23.06], [-6.05, -2.46, 21.36]], "largest_force_eV_per_A": 0.03}, "notes_on_the_results": {"warnings": ["Sb₂Te has few states at its Fermi level, which its faces, strain or doping can therefore move, and it's calculated without spin–orbit coupling. On this k-mesh its slab shows a gap of 0.14 eV, within which that level is unsure, and the standard errors allow half of it.", "The joined cell has rearranged, moving an atom of Sb in Sb₂Te by 1.7 Å, and another search could end elsewhere."]}, "run_times": ["structure search with the learned potential PET-MAD and D3 (219 atoms): 348 s on 16 vCPUs (AMD EPYC).", "r²SCAN+rVV10 relaxation of a slab in our DFT code, 7 runs (63 to 219 atoms): 39 to 1,189 s each on 16 vCPUs (Intel Xeon).", "r²SCAN+rVV10 single point of a slab in our DFT code, 5 runs (156 to 219 atoms): 187 to 1,388 s each on 60 vCPUs (AMD EPYC, Intel Xeon).", "r²SCAN+rVV10 single point of a slab in our DFT code, 2 runs (63 atoms): 123 to 134 s each on 16 vCPUs (Intel Xeon)."]}